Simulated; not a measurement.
{"property": "binding energies and charge levels of a defect pair", "host": "silicon", "formula": "Si", "space_group": "Fd-3m", "defect": "an interstitial H next to an interstitial N", "symbol": "H_i–N_i", "method": "The defects' values and the gaps are calculated by DFT, and not measured. The main ones are the hybrid HSE06's, with r²SCAN's beside them where those were obtained. The program is the DFT code, a plane-wave PAW code, at 420 eV, with one mean-value k-point in each supercell. In every functional the cell is held at r²SCAN's lattice, and the host's sites and the distances between them are r²SCAN's. At each charge r²SCAN relaxed many starts in the small cell (sites, bonds made or broken, spins and random moves), and the best of those in the main cell. HSE06 then relaxed the best few at the charges that might be stable, with further starts where a carrier might settle on one atom. In the main cell the lowest states' energies add r²SCAN's change from that k-point to a 2×2×2 mesh. Charged cells have Kumagai and Oba's correction (Phys. Rev. B 89, 195205), by our own code, with the static permittivity. Band edges are the perfect crystal's in the same functional, a hybrid's from a coarse mesh plus r²SCAN's change to a fine one, and they aren't shifted to the measured gap. As a check of the size, r²SCAN's lowest structures were relaxed again in the large cell. There is no spin–orbit coupling, dispersion term or vibrational energy. Each run's spin is collinear and fixed. Open shells with no net spin were tried only on dangling bonds in a covalent crystal, or where some moments had turned over by themselves. Holes on separate anions were mostly tried only with parallel spins, so their net spin is undecided.", "known_error": "Against 60 measured levels of pairs, most of them in Si and none a deep one in an oxide, this method's HSE06 missed by 0.09 eV on average and by at most 0.42, so close levels or spins may be in the wrong order, and 14 of the 60 came out metastable or at or beyond a band's edge. Against 18 measured binding energies HSE06 missed by 0.21 eV on average and by at most 0.74, nearly always binding too strongly. Other functionals' values weren't checked against measurements. Levels in wide-gap oxides and nitrides are probably less sure, since they move with the share of exact exchange. The large cell moved about 95% of r²SCAN's levels and bindings by 0.09 eV or less, though it tends to move a layered host's further. Searching 61 defects again, with three times the random moves, found a lower state in HSE06 for 5 of them, by 0.2 to 0.5 eV, and at 7 of 183 stable charges.", "definitions": "The two parts are nearest neighbours of their kinds of site, and an interstitial lies beside its partner or on an atom beside it. A binding energy is the separate parts' energy less the pair's, so it's positive where they attract. At a fixed charge the parts share it in the cheapest way that their counted states allow, which may leave a hole (h⁺) or an electron (e⁻) to the crystal. At a given Fermi level each has its own stable charge, and electrons come and go at that level. A neutral defect is the lowest of its neutral state and its charged ones with their carriers given to the crystal, at the band's edge or self-trapped. Each charge has the lowest sites, shape and spin that were found for it, so a level may join states on unlike sites. Levels are thermodynamic. Stable charges, structures and unlabelled values are HSE06's. A level at or just beyond an edge is of a localised state, and may lie inside the real gap, above all where HSE06's is too narrow. Another functional's values are for the same charges, from its own valence band, and may lie outside its own gap. They're left out where no such state was obtained in it, or its lowest isn't counted. A state isn't counted if a carrier has over 30% of its weight spread on the far half of the atoms, so shallow, hydrogen-like levels are missing, and such a donor or acceptor shows as charged across the gap. Nor is one in which the host breaks down at an extreme charge, by joining its anions with more holes than the parts bring or by further atoms leaving their sites, though most that have a milder charge's shape do count, as do most pairs with v_O at +2. Such states weren't searched in full. A state's energy is its cell's less the perfect cell's, with its electrons exchanged at the valence band's top and no reservoir for its atoms. Its nearest atoms are in Å from its middle. An atom's moment is the spin in its share of the cell, which can be a neighbour's dangling bond's. A small v is a vacancy.", "notes_with_values_in_HSE06_unless_they_name_another_method": [], "band_gap_eV": {"HSE06": 1.14, "r2SCAN": 0.77}, "binding_energies": {"at_fixed_charge": [{"reaction": "H_i(+1) + N_i(-1) → H_i–N_i(0)", "binding_eV": {"HSE06": 2.74, "r2SCAN": 2.53, "r2SCAN_in_the_large_cell": 2.52}}], "by_fermi_level_in_HSE06": [{"fermi_level": "the valence band's top", "reaction": "H_i(+1) + N_i(+1) + 2 e⁻ → H_i–N_i(0)", "binding_eV": {"HSE06": 1.38}}, {"fermi_level": "mid-gap", "reaction": "H_i(+1) + N_i(0) + e⁻ → H_i–N_i(0)", "binding_eV": {"HSE06": 2.45}}, {"fermi_level": "the conduction band's bottom", "reaction": "H_i(-1) + N_i(-1) → H_i–N_i(0) + 2 e⁻", "binding_eV": {"HSE06": 2.05}}], "between_neutral_defects_in_HSE06": {"binding_eV": {"HSE06": 2.83}, "with_their_carriers_in_the_crystal": []}}, "stable_charges_in_HSE06": [0], "charge_transition_levels": [], "parts_alone": {"H_i": {"stable_charges_in_HSE06": [1, -1], "charge_transition_levels": [{"transition": "(+1/-1)", "above_valence_band_eV": {"HSE06": 0.8, "r2SCAN": 0.56, "r2SCAN_in_the_large_cell": 0.56}, "below_conduction_band_in_HSE06_eV": 0.35}], "levels_of_metastable_charges_between": [{"transition": "(+1/0)", "above_valence_band_eV": {"HSE06": 0.95, "r2SCAN": 0.62, "r2SCAN_in_the_large_cell": 0.59}, "below_conduction_band_in_HSE06_eV": 0.2}, {"transition": "(0/-1)", "above_valence_band_eV": {"HSE06": 0.64, "r2SCAN": 0.5, "r2SCAN_in_the_large_cell": 0.52}, "below_conduction_band_in_HSE06_eV": 0.5}]}, "N_i": {"stable_charges_in_HSE06": [1, 0, -1], "charge_transition_levels": [{"transition": "(+1/0)", "above_valence_band_eV": {"HSE06": 0.5, "r2SCAN": 0.23, "r2SCAN_in_the_large_cell": 0.24}, "below_conduction_band_in_HSE06_eV": 0.65}, {"transition": "(0/-1)", "above_valence_band_eV": {"HSE06": 0.86, "r2SCAN": 0.58, "r2SCAN_in_the_large_cell": 0.57}, "below_conduction_band_in_HSE06_eV": 0.28}]}}, "states": [{"method": "HSE06, with r²SCAN's change to the finer mesh in its energy", "charge": 2, "stable_for_fermi_levels_eV": null, "net_spin_μB": 0, "structure": "One N lies between the sites, with 1 H at 1.03 Å and 3 Si at 1.78 to 1.95 Å. One H lies between the sites, with 1 N at 1.03 Å and 5 Si at 2.25 to 2.68 Å. Those two atoms are 1.03 Å apart.", "energy_eV": {"HSE06": -398.348}, "of_which_Kumagai_Oba_correction_eV": 0.467}, {"method": "HSE06, with r²SCAN's change to the finer mesh in its energy", "charge": 0, "stable_for_fermi_levels_eV": [0.0, 1.14], "net_spin_μB": 0, "structure": "One N lies between the sites, with 1 H at 1.01 Å and 2 Si at 1.70 Å. One H lies between the sites, with 1 N at 1.01 Å and 6 Si at 2.22 to 2.57 Å. Those two atoms are 1.01 Å apart. Of the host's other atoms, these have drawn apart: Si–Si from 2.36 to 3.25 Å.", "energy_eV": {"HSE06": -399.279}, "of_which_Kumagai_Oba_correction_eV": 0, "nearest_atoms": ["N 0.37 0.35 0.02", "H -0.37 -0.35 -0.02", "Si 1.69 -0.25 -0.88", "Si -0.18 1.62 1.00", "Si 0.19 -1.50 -2.17", "Si -2.61 -1.30 0.76", "Si -1.22 -2.68 -0.64", "Si -1.42 0.11 2.28", "Si -1.36 2.88 -0.57", "Si 2.94 -1.42 0.70"], "next_state_found": {"method": "HSE06", "higher_by_eV": {"HSE06": 0.43}, "net_spin_μB": 0, "structure": "One N lies 0.99 Å from a 4-fold site of Si, with 3 Si at 1.73 to 1.78 Å. One H lies between the sites, with 1 Si at 1.51 Å. Those two atoms are 2.57 Å apart."}}], "search": {"charges_tried": [-2, -1, 0, 1, 2], "r2SCAN_relaxations_in_the_small_cell": 316, "r2SCAN_relaxations_in_the_main_cell": 28, "HSE06_relaxations": 6}, "host_crystal": {"lattice": "relaxed in r²SCAN", "primitive_cell_Å": ["0.0000 2.7221 -2.7221", "-2.7221 -2.7221 0.0000", "0.0000 2.7221 2.7221"], "atoms_Å": ["Si -2.0415 0.6805 -2.0416", "Si -0.6805 2.0416 2.0416"], "static_permittivity_in_r2SCAN_xx_yy_zz": [11.7, 11.7, 11.7], "supercells": {"small": {"atoms": 64, "nearest_image_Å": 10.9}, "main": {"atoms": 216, "nearest_image_Å": 16.3, "matrix": [[-3, -6, -3], [-3, 0, 3], [-3, 0, -3]], "k_point": [0.23, -0.23, -0.25]}, "large": {"atoms": 512, "nearest_image_Å": 21.8}}}, "run_times": ["search of many r²SCAN relaxations, four at a time, in the small cell, 9 runs (65 to 66 atoms): 618 to 1,193 s each on 16 vCPUs (AMD EPYC).", "r²SCAN relaxation, in the main cell, 29 runs: 70 to 530 s each on 8 vCPUs (AMD EPYC).", "HSE06 band edges, in the primitive cell (2 atoms): 7 s on 32 vCPUs (AMD EPYC).", "r²SCAN band edges, in the primitive cell, 2 runs (2 atoms): 6 to 14 s each on 32 vCPUs (AMD EPYC).", "HSE06 relaxation, in the main cell, 7 runs: 7 to 11 s each on one H100.", "r²SCAN single point, in the main cell on 2×2×2 k-points, 13 runs: 87 to 382 s each on 16 vCPUs (AMD EPYC).", "r²SCAN single point, in the main cell, 3 runs: 65 to 82 s each on 8 vCPUs (AMD EPYC).", "r²SCAN relaxation, in the large cell: 113 s on 32 vCPUs (AMD EPYC).", "r²SCAN relaxation, in the large cell: 9 s on one H100."]}